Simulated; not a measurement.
{"formula": "Na2MgUS4", "space_group": "P2/m", "property": "refractive index and optical absorption", "method": {"name": "r²SCAN by independent particles, moved to HSE06's gap, without excitons, local fields, phonons or spin–orbit coupling", "program": "dft", "known_error": "We have no test on magnets, and in our tests on 54 other crystals with direct gaps over 1.2 eV, it missed the refractive index measured below the gap by 3% on average."}, "notes": ["Spin–orbit coupling, which is left out, splits a partly filled f shell, and may change the gap and this spectrum markedly.", "The onsets share the error of HSE06's gap. We have no test on such magnets, and in our tests on four magnetic dioxides of actinides HSE06 missed the measured gap by 0.3 eV on average.", "Coordinates of k are in the reciprocal axes of the conventional cell.", "The remaining notes are on the crystal's structure and ground state.", "A partly filled 5f shell has several states in r²SCAN, and a calculation can end in one that is up to 0.1 eV per atom above the lowest, with another gap and another ranking of the magnetic orders.", "The ground state's moments on uranium are the spins alone, without the orbital moments that spin–orbit coupling brings. The real moments on uranium, and their order, may be quite different, or they may vanish.", "r²SCAN puts the filled 5f levels of uranium too high and the empty ones too low, so the real gap may be much wider than r²SCAN's.", "r²SCAN can choose the wrong magnetic order, or give one to a crystal that really has none."], "caution": "Some of these results are doubtful; see the notes after them.", "structure": {"cell": {"a": 6.634, "b": 3.968, "c": 6.971, "beta": 108.69}, "sites": [["Na", "1a", 0, 0, 0], ["Na", "1e", 0.5, 0.5, 0], ["Mg", "1f", 0, 0.5, 0.5], ["U", "1g", 0.5, 0, 0.5], ["S", "2m", 0.2373, 0, 0.7185], ["S", "2n", 0.252, 0.5, 0.2712]], "relaxed_in": "r²SCAN", "starting_structure": "a calculated one from the Alexandria database"}, "values": {"refractive_index_at_long_wavelengths": 2.18, "electronic_permittivity": 4.74, "refractive_index_at_589_nm": 2.3, "refractive_index_at_589_nm_by_polarisation": {"at 37° from c": 2.13, "at 18° from a": 2.28, "along b": 2.47}, "birefringence_at_long_wavelengths": 0.213, "birefringence_at_589_nm": 0.339, "abbe_number": null, "onset_of_direct_absorption_at_1_per_μm_eV": 2.71, "onset_above_band_gap_eV": 0.34, "onset_of_direct_absorption_at_10_per_μm_eV": 2.95, "direct_absorption_at_589_nm_per_μm": 0, "efficiency_of_an_ideal_solar_cell_0.5_μm_thick_by_direct_absorption_percent": 8.3}, "ground_state": {"method": "r²SCAN", "program": "dft", "energy_above_hull_meV_per_atom": 24, "magnetic_order": "ferromagnetic", "kind_of_order_is_decided_in_this_method": false}, "notes_on_the_results": {"notes": ["Every transition is moved up by 1.74 eV, which makes the least direct gap 2.38 eV, as in HSE06. That is also its band gap, to within 0.02 eV.", "The transition across r²SCAN's least direct gap, at the zone-boundary point k = (0.5, 0, −0.5), is forbidden or nearly so: its Kane energy 2|p|²/m is under 0.01 eV. No transition at that point up to 3.0 eV higher has a mean Kane energy of 1 eV.", "Direct absorption that is under 1 per μm, but can still matter in a thick piece, begins at the least direct gap of 2.38 eV.", "Some polarisation reaches 1 per μm at 2.62 eV, and at 2.81 eV all of them do, a spread of 0.19 eV. The first polarisation lies along b and the last at 39° from c, 90° apart.", "Up to 9 eV, the mean ε₂, smoothed by 0.1 eV, has peaks of 3.0 at 3.1 eV, 4.9 at 5.9 eV and 5.2 at 6.9 eV.", "The mean index rises by 0.1475 from 656 to 486 nm, for an Abbe number of 8.8, which doesn't count, since the crystal absorbs at or near those wavelengths.", "Sunlight (AM1.5G) offers 7.9 mA/cm² above the band gap of 2.37 eV, of which a film 500 nm thick on a mirror, with no reflection at its front, absorbs 4.4. With only the radiative loss of a perfect absorber with that gap, a film's efficiency would be 8.3%. That is as uncertain as the absorption near the edge.", "The shift exceeds the gap that it corrects, so the strength of the absorption near the edge is uncertain. Where that absorption is strong, the index is uncertain too, even at long wavelengths. In a magnet one shift for all transitions is crude, and those within an ion's own shell, which colour many such crystals, are missing. With uranium, spin–orbit coupling could lower the edge by anything from almost nothing to about 1.2 eV, and no value from this spectrum is corrected for that. If p, d or f levels of uranium form a band edge, spin–orbit coupling mixes them, which can brighten a weak or forbidden transition, though not one that parity forbids, and can shrink the spread between polarisations. r²SCAN misplaces the f levels of uranium, so the transitions from or to them are unreliable.", "The remaining notes are on the crystal's structure and ground state.", "The magnetic order is undecided, since the lowest states are too close to rank with confidence.", "The magnetic order is in doubt, since the runs that ranked the orders may have filled the orbitals differently."]}, "run_times": {"this_property": ["HSE06 single point with band energies, 2 runs (8 atoms, 48 k-points, bands at 6 k-points, spin-polarised): 4.1 to 15 min each on 16 vCPUs (Intel Xeon).", "PBEsol+U single point, 3 runs (8 atoms, 18 k-points, spin-polarised): 10 to 48 s each on 4 vCPUs (Intel Xeon), summing to 86 s.", "PBEsol+U search for the lowest filling of the orbitals (8 atoms, 18 k-points, spin-polarised, light settings): 3.5 min on 4 vCPUs (Intel Xeon).", "r²SCAN single point with independent-particle optics, 2 runs (8 atoms, 240 k-points, spin-polarised): 59 s (1 k-point for the optics, 25 empty bands) and 2.0 min (46 empty bands, k·p interpolation between the k-points) on 16 vCPUs (Intel Xeon).", "Together these used 6.3 vCPU-hours."]}}